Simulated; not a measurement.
{"formula": "CaPd4Zn2In", "space_group": "R-3m", "property": "orbital make-up of the electronic states", "method": {"name": "r²SCAN, with Löwdin's projections of the states", "program": "our DFT code", "known_error": "In our tests on 61 crystals, our DFT code and VASP agreed within 0.05 eV on a centre and 1 point on a share nine times in ten, but another choice of orbitals often changes a share by 10 to 60% of itself, and typically moves a centre by 0.1 eV, or by 0.3 for an early metal's d and 0.7 for a metal's p."}, "notes": ["Our DFT code projects the states on free atoms' orbitals, made orthogonal by Löwdin's method, and our own script averages over energy, so counts and shares are approximate.", "A shell's centre is the mean energy of the middle 80% of its filled states, over all its element's atoms, and its marks are the means around their 10% and 90% points. Its count includes its share of the bonds, so a formally empty shell has one too.", "In our tests against measurement (in arXiv:1505.05245 and arXiv:2007.11150), r²SCAN put the d states of Zn and Cd 1.6 to 3.2 eV too high.", "Energies are from the Fermi level, and states are counted down to −12 eV, or −17 for Zn 3d, In 5s and In 5p. A shell may have gaps between its marks, so its centre is a mean and needn't be a level. Weight in a distant band can pull a mark far out, and the centre too.", "Densities of states are of both spins, and are converged to about 5%, except beside narrow peaks and in dips. Those at the Fermi level are averaged over about 0.1 eV, so beside a steep edge they take in its tail.", "The rest of the states lies in shells that aren't named, such as most elements' outer s, or in no orbital, as between the atoms. Most metals' empty p shells aren't projected on, so their neighbours' counts and shares take in part of that weight.", "The empty d shell of Ca is projected on for the shares, and not for the counts.", "The d shell of Ca is wide enough to take in part of the neighbours' states, so its weight at the Fermi level can be too high.", "These states are calculated without spin–orbit coupling, which would split In 5p."], "values": {"filled_shells": {"Pd 4d": {"electrons_per_atom": 9.5, "centre_eV": -3.1, "lower_mark_eV": -4.5, "upper_mark_eV": -2.0}, "Zn 3d": {"electrons_per_atom": 10.0, "centre_eV": -7.32, "lower_mark_eV": -7.4, "upper_mark_eV": -7.1}, "In 5s": {"electrons_per_atom": 1.2, "centre_eV": -6.52, "lower_mark_eV": -8.5, "upper_mark_eV": -2.0}, "In 5p": {"electrons_per_atom": 2.6, "centre_eV": -3.39, "lower_mark_eV": -6.5, "upper_mark_eV": -0.3}}, "states_at_the_fermi_level_per_eV_per_atom": 0.42, "mean_states_per_eV_per_atom_in_ranges_from_the_fermi_level": {"−1.5 to 0 eV": 0.3, "−0.3 to 0 eV": 0.45, "0 to 0.3 eV": 0.39, "0 to 1.5 eV": 0.3}, "shares_at_the_fermi_level_percent": {"Pd 4d": 30, "In 5p": 21, "Ca 3d": 10, "In 5s": 2, "the rest": 37}, "states_at_the_fermi_level_per_eV_per_atom_of_its_element": {"Ca 3d": 0.33, "Pd 4d": 0.25, "Zn 3d": 0.006, "In 5s": 0.055, "In 5p": 0.72}}, "structure": {"cell": {"a": 4.527, "c": 22.292}, "sites": [["Ca", "3a", 0, 0, 0], ["Pd", "6c", 0, 0, 0.1289], ["Pd", "6c", 0, 0, 0.3813], ["Zn", "6c", 0, 0, 0.2519], ["In", "3b", 0, 0, 0.5]], "relaxed_in": "r²SCAN", "starting_structure": "a calculated one from the Alexandria database"}, "ground_state": {"method": "r²SCAN", "program": "our DFT code", "energy_above_hull_meV_per_atom": 110, "magnetic_order": "none"}, "notes_on_the_results": {"notes": ["Within 1.5 eV of the Fermi level the density of states, per eV and atom and averaged over about 0.1 eV, is highest (0.53) at −0.35 eV. It stays above half of that from −0.58 to +0.47 eV. Within 1.5 eV of the Fermi level it is lowest (0.19) at −0.70 eV."]}, "run_times": {"this_property": ["Our DFT code, r²SCAN single point with density of states, 2 runs (8 atoms, 9×9×9 k-mesh, 17×17×17 k-mesh for the density of states): 15 to 42 s each on 16 vCPUs.", "Of these, the runs added for the analysis of the shells (methods run: r²SCAN) used 11 vCPU-minutes.", "Of these, the runs added for the analysis of the Fermi level (methods run: r²SCAN) used 4.0 vCPU-minutes.", "A calculation may also rest on runs that weren't added for it."]}}